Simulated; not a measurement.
{"formula": "La3RuGe2", "space_group": "Pnma", "property": "orbital make-up of the electronic states", "method": {"name": "r²SCAN, with Löwdin's projections of the states", "program": "our DFT code", "known_error": "In our tests on 61 crystals, our DFT code and VASP agreed within 0.05 eV on a centre and 1 point on a share nine times in ten, but another choice of orbitals often changes a share by 10 to 60% of itself, and typically moves a centre by 0.1 eV, or by 0.3 for an early metal's d and 0.7 for a metal's p."}, "notes": ["Our DFT code projects the states on free atoms' orbitals, made orthogonal by Löwdin's method, and our own script averages over energy, so counts and shares are approximate.", "A shell's centre is the mean energy of the middle 80% of its filled states, over all its element's atoms, and its marks are the means around their 10% and 90% points. Its count includes its share of the bonds, so a formally empty shell has one too.", "Energies are from the Fermi level, and states are counted down to −12 eV, or −17 for La 5d, Ge 4s and Ge 4p. A shell may have gaps between its marks, so its centre is a mean and needn't be a level. Weight in a distant band can pull a mark far out, and the centre too.", "Densities of states are of both spins, and are converged to about 5%, except beside narrow peaks and in dips. Those at the Fermi level are averaged over about 0.1 eV, so beside a steep edge they take in its tail.", "The rest of the states lies in shells that aren't named, such as most elements' outer s, or in no orbital, as between the atoms. Most metals' empty p shells aren't projected on, so their neighbours' counts and shares take in part of that weight.", "The d shell of La is wide enough to take in part of the neighbours' states, so its weight in the filled states and at the Fermi level can be too high.", "The f shell of La is empty in the free atom, so its count is mixed in from other states, and its weight in the filled states and at the Fermi level depends much on the projection."], "structure": {"cell": {"a": 12.417, "b": 4.497, "c": 11.433}, "sites": [["La", "4c", 0.0635, 0.25, 0.1213], ["La", "4c", 0.2217, 0.25, 0.7899], ["La", "4c", 0.382, 0.25, 0.0475], ["Ru", "4c", 0.1209, 0.25, 0.3431], ["Ge", "4c", 0.2935, 0.25, 0.4832], ["Ge", "4c", 0.482, 0.25, 0.8079]], "relaxed_in": "r²SCAN", "starting_structure": "a calculated one from the Alexandria database"}, "values": {"filled_shells": {"La 5d": {"electrons_per_atom": 2.1, "centre_eV": -1.81, "lower_mark_eV": -5.9, "upper_mark_eV": -0.3}, "La 4f": {"electrons_per_atom": 0.2, "centre_eV": -1.28, "lower_mark_eV": -3.6, "upper_mark_eV": -0.2}, "Ru 4d": {"electrons_per_atom": 7.3, "centre_eV": -1.95, "lower_mark_eV": -3.1, "upper_mark_eV": -0.6}, "Ge 4s": {"electrons_per_atom": 1.4, "centre_eV": -7.98, "lower_mark_eV": -8.4, "upper_mark_eV": -6.3}, "Ge 4p": {"electrons_per_atom": 2.9, "centre_eV": -1.81, "lower_mark_eV": -3.3, "upper_mark_eV": -0.4}}, "states_at_the_fermi_level_per_eV_per_atom": 0.58, "mean_states_per_eV_per_atom_in_ranges_from_the_fermi_level": {"−1.5 to 0 eV": 0.93, "−0.3 to 0 eV": 0.84, "0 to 0.3 eV": 0.47, "0 to 1.5 eV": 0.74}, "shares_at_the_fermi_level_percent": {"La 5d": 40, "Ge 4p": 26, "Ru 4d": 22, "La 4f": 6, "Ge 4s": 1, "the rest": 5}, "states_at_the_fermi_level_per_eV_per_atom_of_its_element": {"La 5d": 0.46, "La 4f": 0.071, "Ru 4d": 0.75, "Ge 4s": 0.01, "Ge 4p": 0.45}}, "ground_state": {"method": "r²SCAN", "program": "our DFT code", "energy_above_hull_meV_per_atom": 22, "magnetic_order": "none"}, "notes_on_the_results": {"notes": ["Within 1.5 eV of the Fermi level the density of states, per eV and atom and averaged over about 0.1 eV, is highest (1.12) at −0.60 eV. Within 1.5 eV of the Fermi level it is lowest (0.34) at +0.35 eV."]}, "run_times": {"this_property": ["Our DFT code, r²SCAN single point with density of states (24 atoms, 72 k-points, 540-point k-mesh for the density of states): 4.2 min on 16 vCPUs (Intel Xeon)."]}}